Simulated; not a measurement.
{"material": "amorphous SiO₂/largely crystalline HfO₂ with an oxide layer of 50% Gd and 50% Sc, at 3.6×10¹⁴ cations/cm²", "family": "thinner and thicker dipole layers between amorphous silica and largely crystalline hafnia", "design": {"dopant": "Gd", "codopant": "Sc", "share": 50, "cations": 4}, "added_cations_1e14_per_cm2": {"Gd": 1.81, "Sc": 1.81}, "method": "Learned potentials made this structure. NEP89 quenched the two films, and PET-MAD relaxed them, and then, with every mass set to 25 u, melted the middle of the stack at 5000 K, held it at 3200 K for 4.5 ps, cooled it to 1400 K in 9 ps and then to 100 K, and relaxed it. r²SCAN in VASP at 420 eV (PAW, Γ point, dipole correction) then relaxed it for up to 12 steps, towards 0.12 eV/Å. Atoms tagged 0 stayed where the potentials put them, and those tagged 2 moved as one body. A threshold shift is the vacuum step of a blank, which is the same stack with a layer of HfO₂, less this stack's. The learned potential is poor for open 4f shells, so it melted Y in place of Gd, and only the DFT relaxation tells the two apart. There Gd is trivalent, with its 4f electrons held in the core, so their levels are left out of the gap. Our DFT code has no PAW file of Eu, Gd or Yb with 4f in the core, so VASP calculated these cells. The undoped ones are our DFT code's. The blank's layer has as many cations as this one. What HSE06 adds to the blank is taken from a blank with eight. No cell was tested for whether bonds still join the silica to the hafnia.", "check_against_measurements": "At this dose the method failed its check. With La, Al and Y, mean shifts from the blank were 0.165 V off, where predicting no shift gives 0.166, though the three came out in the measured order. From the stack with no layer, which wasn't the check's zero, they were 0.05 V off. The measured values were interpolated or scaled from other doses, and the other elements and quantities are unchecked at this one. Measured with Gd alone, in other stacks: about −0.35 V from a cap of unknown dose, though +0.11 V without the gate's silicon overlayer (Caraveo-Frescas et al., Applied Physics Letters, 2012). Measured with Sc alone, in other stacks: −0.05 V for a whole film of its oxide, with fixed charge taken out (Adachi et al., ECS Transactions 11(4), 157, 2007).", "limits": "There is no silicon channel, gate metal or fixed charge, and the layer was put at the interface by hand. The potentials have no explicit long-range electrostatics. PET-MAD's energies favour large dipoles more than r²SCAN's do, so it probably exaggerates differences between layers. The slab's free faces can set its gap. The melt's height is fixed by an assumed volume for each oxide, which the added thickness mostly repeats.", "note": "This is one small glass. Its step scatters from glass to glass by 0.6 to 1.2 V, depending on the layer, so only the mean of many is a prediction. A state's shares are of its weight inside VASP's PAW spheres, and another division would give other shares.", "zero_of_the_shifts": "The blank only adds HfO₂ to HfO₂, which should shift nothing, yet its vacuum step lies 0.21 ± 0.05 V from that of the stack with no layer, for an unknown cause. So the zero of these shifts is unsure by about that much, and those from the blank were mostly more negative than the measured ones. This layer's mean shift is negative from the blank and positive from the stack with no layer, so the calculation doesn't show which way it moves a threshold.", "threshold_shift_of_all_cells_V": {"mean": -0.132, "standard_error": 0.083, "cells": 128, "mean_from_the_stack_with_no_layer": 0.081}, "r2SCAN": {"vacuum_step_hafnia_less_silica_eV": -1.502, "slab_gap_eV": 4.281, "highest_filled_state_shares": {"O": 0.94, "Si": 0.0, "Hf": 0.06, "Gd": 0.0, "Sc": 0.0}, "lowest_empty_state_shares": {"O": 0.14, "Si": 0.0, "Hf": 0.81, "Gd": 0.01, "Sc": 0.04}, "threshold_shift_V": 0.585, "largest_force_left_eV_per_angstrom": 0.239, "dopants": {"Gd": {"effective_coordination_number": 5.36, "oxygen_bond_angstrom": 2.311, "share_of_its_oxygens_on_Si": 0.42, "share_of_its_oxygens_on_Hf": 0.75}, "Sc": {"effective_coordination_number": 4.55, "oxygen_bond_angstrom": 2.049, "share_of_its_oxygens_on_Si": 0.5, "share_of_its_oxygens_on_Hf": 0.7}}, "Si_O_Si_bridges": 42, "oxygens_on_one_Si": 12, "O_O_bonds": 0}, "structure_from_the_learned_potentials": {"cell_angstrom": [10.5, 10.5, 27.0], "elements": "O Si O O O O O O Si Si O O O Si O O O Si O O Si O O O Si Si O Si Si Si Si O O O O O O Si Si O Si O Si O O O O O Si Si O O O Si O O O Si O O Si O Si O O Si Si O O O O O Hf O O O Hf O O O O O O O O O Hf O Hf O O O O O O O Hf O O O O O Hf O Hf O O O Hf O Hf Hf Hf O O O Hf O Hf Hf O O O Hf Hf O Hf O Hf O O Hf O O O Hf O Hf Hf Hf O Hf O O O Gd O Sc O Gd O O O Sc", "tags": "1100001100011111010100011011000110001000100101011100010010010101011010002121112222112222121221221112211112122222121211112112212221221111121221111111111111", "positions_angstrom": [[0.576, 4.551, 11.788], [0.688, 1.295, 9.208], [7.84, 9.416, 5.57], [8.157, 5.403, 7.36], [1.144, 0.239, 5.817], [3.814, 4.537, 5.558], [7.172, 8.677, 9.956], [7.016, 0.834, 9.476], [5.002, 1.686, 6.093], [2.759, 5.348, 6.52], [5.724, 2.92, 5.347], [5.058, 0.42, 12.592], [4.902, 9.922, 10.133], [4.682, 9.604, 11.718], [4.881, 5.648, 10.04], [5.019, 5.693, 12.672], [7.448, 3.324, 8.868], [9.943, 3.839, 10.864], [1.737, 1.59, 7.939], [3.077, 9.419, 11.912], [8.158, 5.497, 5.732], [0.932, 2.723, 5.619], [3.029, 6.828, 5.939], [9.429, 4.881, 9.703], [10.038, 8.516, 11.693], [9.995, 9.21, 8.623], [9.986, 8.566, 10.081], [1.271, 5.953, 12.272], [6.322, 9.556, 6.136], [4.019, 7.942, 6.554], [8.679, 4.283, 8.41], [2.625, 6.388, 11.457], [0.174, 7.115, 12.139], [1.177, 5.092, 6.419], [6.14, 9.698, 7.754], [0.122, 8.522, 5.574], [8.603, 3.567, 11.75], [4.744, 5.787, 8.416], [5.435, 4.437, 5.801], [9.903, 0.354, 8.672], [3.952, 5.44, 11.433], [5.652, 0.36, 5.476], [0.051, 3.935, 6.197], [3.363, 3.964, 11.607], [9.838, 3.474, 7.592], [5.36, 2.737, 10.188], [8.956, 8.503, 7.61], [1.632, 0.507, 10.297], [1.836, 0.022, 11.85], [6.281, 2.209, 8.996], [4.578, 7.365, 7.991], [5.369, 8.294, 5.723], [9.338, 4.465, 5.243], [7.178, 7.939, 11.408], [8.583, 6.984, 5.332], [2.973, 9.179, 6.464], [0.073, 2.541, 10.085], [1.333, 9.26, 6.421], [5.412, 1.902, 7.638], [1.675, 5.791, 13.837], [9.041, 8.372, 5.988], [5.746, 8.414, 12.143], [1.845, 1.586, 6.319], [8.484, 8.554, 12.204], [5.596, 4.886, 7.363], [8.815, 0.925, 14.811], [6.319, 9.884, 9.32], [3.397, 1.702, 5.91], [0.472, 9.719, 12.265], [3.217, 5.222, 8.103], [0.969, 8.95, 7.978], [6.674, 5.241, 5.103], [6.509, 7.584, 21.471], [6.515, 9.412, 17.667], [10.466, 5.845, 21.844], [7.524, 5.334, 13.796], [0.138, 7.661, 17.725], [1.169, 2.688, 17.761], [2.408, 9.341, 21.892], [5.212, 9.333, 21.841], [2.726, 4.086, 20.068], [0.007, 4.097, 19.881], [6.603, 6.149, 18.171], [9.308, 2.281, 18.323], [2.408, 5.836, 21.886], [7.982, 0.587, 20.08], [6.508, 0.584, 21.468], [7.654, 9.338, 21.897], [10.088, 4.132, 17.705], [0.013, 0.588, 19.884], [7.291, 6.35, 11.282], [10.458, 2.348, 21.835], [2.732, 0.586, 20.076], [2.284, 1.314, 12.765], [5.263, 7.578, 19.883], [7.985, 7.591, 20.087], [2.392, 6.049, 15.625], [8.1, 4.247, 17.2], [6.383, 2.163, 17.282], [5.255, 4.083, 19.875], [2.402, 2.34, 21.886], [7.79, 2.222, 14.797], [5.353, 0.631, 17.774], [1.277, 9.572, 18.039], [2.79, 3.853, 17.679], [0.015, 7.602, 19.892], [6.004, 4.613, 15.816], [7.979, 4.092, 20.075], [3.846, 5.835, 20.358], [7.649, 2.338, 21.886], [9.097, 5.841, 20.371], [1.258, 4.09, 21.464], [6.887, 4.545, 12.081], [5.261, 0.58, 19.88], [1.545, 0.744, 16.07], [5.211, 5.829, 21.836], [8.105, 9.031, 16.394], [4.416, 0.29, 15.975], [5.429, 7.547, 17.56], [8.124, 4.097, 15.255], [5.207, 2.336, 21.833], [9.281, 0.408, 16.294], [4.059, 5.467, 18.108], [1.264, 7.591, 21.474], [1.259, 0.59, 21.469], [10.057, 1.318, 13.931], [3.848, 9.337, 20.363], [7.654, 5.834, 21.895], [9.092, 2.341, 20.361], [9.259, 9.217, 18.205], [10.464, 9.349, 21.855], [3.842, 2.337, 20.357], [3.956, 2.32, 18.246], [6.644, 7.639, 15.834], [9.552, 5.99, 18.333], [0.156, 0.811, 17.764], [10.104, 3.84, 15.597], [6.504, 4.085, 21.463], [2.644, 9.648, 16.604], [9.101, 9.341, 20.375], [2.733, 7.589, 20.079], [6.165, 4.268, 17.828], [3.976, 9.232, 18.12], [1.726, 7.912, 16.164], [1.346, 5.485, 17.327], [1.297, 2.367, 14.56], [5.75, 2.994, 12.995], [4.304, 2.299, 11.761], [4.199, 6.926, 15.793], [5.818, 1.225, 14.43], [7.637, 10.263, 14.647], [2.832, 3.963, 15.702], [9.49, 7.693, 16.132], [5.764, 6.232, 14.624]]}, "structure_after_r2SCAN": {"cell_angstrom": [10.5, 10.5, 27.0], "elements": "O Si O O O O O O Si Si O O O Si O O O Si O O Si O O O Si Si O Si Si Si Si O O O O O O Si Si O Si O Si O O O O O Si Si O O O Si O O O Si O O Si O Si O O Si Si O O O O O Hf O O O Hf O O O O O O O O O Hf O Hf O O O O O O O Hf O O O O O Hf O Hf O O O Hf O Hf Hf Hf O O O Hf O Hf Hf O O O Hf Hf O Hf O Hf O O Hf O O O Hf O Hf Hf Hf O Hf O O O Gd O Sc O Gd O O O Sc", "tags": "1100001100011111010100011011000110001000100101011100010010010101011010002121112222112222121221221112211112122222121211112112212221221111121221111111111111", "positions_angstrom": [[0.476, 4.392, 11.839], [0.702, 1.255, 9.201], [7.84, 9.416, 5.57], [8.157, 5.403, 7.36], [1.144, 0.239, 5.817], [3.814, 4.537, 5.558], [7.186, 8.649, 9.919], [6.996, 0.823, 9.486], [5.002, 1.686, 6.093], [2.759, 5.348, 6.52], [5.724, 2.92, 5.347], [5.014, 0.311, 12.534], [4.897, 9.876, 10.102], [4.68, 9.487, 11.678], [4.858, 5.555, 10.011], [4.889, 5.544, 12.534], [7.448, 3.324, 8.868], [9.879, 3.73, 10.852], [1.737, 1.59, 7.939], [3.076, 9.241, 11.831], [8.158, 5.497, 5.732], [0.932, 2.723, 5.619], [3.029, 6.828, 5.939], [9.435, 4.837, 9.716], [10.024, 8.349, 11.653], [9.995, 9.21, 8.623], [9.985, 8.496, 10.048], [1.227, 5.785, 12.233], [6.322, 9.556, 6.136], [4.019, 7.942, 6.554], [8.679, 4.283, 8.41], [2.502, 6.228, 11.298], [0.13, 6.943, 12.123], [1.177, 5.092, 6.419], [6.14, 9.698, 7.754], [0.122, 8.522, 5.574], [8.486, 3.413, 11.625], [4.744, 5.787, 8.416], [5.435, 4.437, 5.801], [9.903, 0.354, 8.672], [3.829, 5.289, 11.312], [5.652, 0.36, 5.476], [0.051, 3.935, 6.197], [3.259, 3.802, 11.424], [9.838, 3.474, 7.592], [5.481, 2.819, 10.241], [8.956, 8.503, 7.61], [1.628, 0.388, 10.24], [1.837, -0.159, 11.769], [6.291, 2.205, 8.993], [4.578, 7.365, 7.991], [5.369, 8.294, 5.723], [9.338, 4.465, 5.243], [7.159, 7.802, 11.316], [8.583, 6.984, 5.332], [2.973, 9.179, 6.464], [0.088, 2.482, 10.076], [1.333, 9.26, 6.421], [5.412, 1.902, 7.638], [1.786, 5.591, 13.735], [9.041, 8.372, 5.988], [5.735, 8.282, 12.063], [1.845, 1.586, 6.319], [8.467, 8.355, 12.152], [5.596, 4.886, 7.363], [8.76, 0.7, 14.51], [6.324, 9.86, 9.316], [3.397, 1.702, 5.91], [0.503, 9.52, 12.218], [3.217, 5.222, 8.103], [0.969, 8.95, 7.978], [6.674, 5.241, 5.103], [6.536, 7.179, 21.149], [6.55, 9.12, 17.395], [10.492, 5.44, 21.522], [7.42, 5.141, 13.483], [0.087, 7.272, 17.399], [1.108, 2.256, 17.189], [2.434, 8.936, 21.569], [5.238, 8.928, 21.518], [2.752, 3.681, 19.745], [0.033, 3.692, 19.559], [6.574, 5.779, 17.842], [9.34, 1.871, 18.024], [2.434, 5.43, 21.563], [8.008, 0.182, 19.758], [6.534, 0.179, 21.145], [7.68, 8.933, 21.575], [10.028, 3.727, 17.37], [0.039, 0.183, 19.562], [7.194, 6.219, 11.088], [10.484, 1.944, 21.513], [2.758, 0.181, 19.754], [2.298, 1.142, 12.654], [5.289, 7.173, 19.56], [8.011, 7.186, 19.764], [2.528, 5.659, 15.514], [8.048, 3.798, 16.872], [6.183, 1.767, 16.73], [5.282, 3.678, 19.552], [2.428, 1.935, 21.564], [7.822, 2.055, 14.49], [5.266, 0.235, 17.466], [1.3, 9.137, 17.778], [2.723, 3.422, 17.437], [0.041, 7.197, 19.569], [6.001, 4.359, 15.49], [8.005, 3.687, 19.752], [3.872, 5.43, 20.036], [7.675, 1.932, 21.564], [9.123, 5.436, 20.048], [1.284, 3.685, 21.142], [6.717, 4.347, 11.747], [5.287, 0.175, 19.557], [1.501, 0.181, 15.772], [5.237, 5.424, 21.514], [8.1, 8.796, 16.071], [4.324, -0.129, 15.732], [5.498, 7.287, 17.281], [8.125, 3.929, 14.902], [5.233, 1.931, 21.511], [9.271, 0.133, 15.974], [4.018, 5.015, 17.762], [1.29, 7.186, 21.152], [1.285, 0.185, 21.147], [10.018, 1.076, 13.642], [3.874, 8.932, 20.041], [7.68, 5.429, 21.573], [9.118, 1.936, 20.039], [9.285, 8.91, 17.884], [10.49, 8.944, 21.533], [3.869, 1.932, 20.034], [3.896, 1.881, 17.97], [6.691, 7.382, 15.574], [9.521, 5.593, 17.998], [0.147, 0.342, 17.444], [10.073, 3.636, 15.287], [6.53, 3.68, 21.14], [2.63, 9.159, 16.322], [9.127, 8.936, 20.053], [2.759, 7.184, 19.757], [6.127, 3.951, 17.445], [4.007, 8.849, 17.861], [1.672, 7.424, 15.995], [1.338, 5.016, 17.084], [1.261, 2.037, 14.508], [5.619, 2.923, 12.876], [4.222, 2.149, 11.675], [4.22, 6.756, 15.643], [5.743, 1.237, 14.404], [7.547, 10.078, 14.413], [2.944, 3.583, 15.48], [9.461, 7.436, 15.808], [5.77, 6.048, 14.343]]}, "run_times": ["melt and quench of 2 cells with the learned potential PET-MAD, 64 runs (154 atoms): 2,725 to 5,747 s each on 4 vCPUs (AMD EPYC, Intel Xeon).", "r²SCAN relaxation in VASP, 128 runs (154 atoms): 889 to 4,118 s each on 16 vCPUs (AMD EPYC, Intel Xeon).", "HSE06 single point in VASP, 4 runs (154 atoms): 1,072 to 1,148 s each on 16 vCPUs (AMD EPYC, Intel Xeon)."]}